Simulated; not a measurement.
{"formula": "MgHg3S4", "space_group": "P-43m", "property": "point defect", "of": {"defect": "Hg vacancy"}, "method": {"name": "HSE06 supercell at one k-point, with the atoms held where r²SCAN+rVV10 left them after a search in PBEsol, and corrected for its size", "program": "VASP 6.6.1, with our DFT code for the band gap and the permittivities, and pydefect 0.10.1 for the correction"}, "notes": ["Charges from +4 to −2 were calculated, in a supercell of 48 atoms whose images lie 10.1 Å apart. There, at one mean-value k-point, away from Γ, VASP relaxed 32 defect structures with PBEsol, and then, with r²SCAN+rVV10, the best at each charge that the defect held. A relaxation stops, often at its first step in the second functional, once it is predicted to gain under 4 meV more in the first or 8 meV in the second, and that gain is counted. One that runs out of steps may have up to 50 meV left. The size correction (after Kumagai and Oba) uses a static permittivity of 16.6.", "At a charge of 0 or above, the vacancy's holes can bond the anions around it in many ways. So further starting structures brought those anions together, or moved one towards the empty site. The most promising new structures, if any, were also relaxed in r²SCAN+rVV10, and count where it finds them clearly lower. A still lower one isn't ruled out.", "Only the nearest neighbours are listed, so longer bonds may be left out.", "The remaining notes are on the crystal's structure and ground state.", "Without spin–orbit coupling, a narrow gap in r²SCAN+rVV10 of a compound of Sb, Te, Hg or Tl can be too wide as well as too narrow."], "structure": {"cell": {"a": 5.83}, "sites": [["Mg", "1a", 0, 0, 0], ["Hg", "3c", 0, 0.5, 0.5], ["S", "4e", 0.2422, 0.2422, 0.2422]], "relaxed_in": "r²SCAN+rVV10", "starting_structure": "a calculated one from the Alexandria database"}, "values": {"host_band_gap_eV": 1.37, "stable_charges": [4, 2, 0, -2], "further_charges_may_be_stable": true, "transition_levels": [{"charges": "+4/+2", "above_valence_band_eV": null, "below_conduction_band_eV": null}, {"charges": "+2/0", "above_valence_band_eV": 0.74, "below_conduction_band_eV": 0.62}, {"charges": "0/-2", "above_valence_band_eV": 0.9, "below_conduction_band_eV": 0.47}]}, "ground_state": {"method": "r²SCAN+rVV10", "program": "our DFT code", "energy_above_hull_meV_per_atom": 54, "magnetic_order": "none"}, "notes_on_the_results": {"notes": ["VASP then ran HSE06 on seven of the defect's structures and on the perfect cell, with the atoms held. Those are the states that were stable in r²SCAN or might become so, and the hybrid hasn't tested any other charge. The valence-band top is the perfect cell's highest level, moved by r²SCAN's step from its k-point to the true top, and the gap of 1.4 eV is HSE06's by our DFT code. These values leave out spin–orbit coupling, which narrows the ground state's gap by 0.03 eV.", "A hybrid can put a charge's structures and spins in another order than r²SCAN+rVV10 does, and tends to favour bonds between anions. So any other one that r²SCAN+rVV10 had relaxed was to be repeated too, if by r²SCAN+rVV10's differences of energy it would come within 0.2 eV of being stable in HSE06, within 0.5 eV at a charge that HSE06 hadn't yet run, or within 0.8 eV where it has more such bonds than r²SCAN+rVV10's choice. One such state at a charge of +1 was left out, since r²SCAN+rVV10 holds its carriers only loosely. It may be stable all the same. No other came so near.", "As the Fermi level rises through the gap, the defect's charge goes from +4 to +2, then 0, then −2. (+2/0) lies 0.74 eV above the valence-band top and 0.62 eV below the conduction-band bottom. (0/−2) lies 0.90 eV above the valence-band top and 0.47 eV below the conduction-band bottom.", "At a charge of −2, its 4 nearest S (at first 2.55 Å away) move about 0.25 Å inwards. At a charge of 0, one S atom nearby moves 1.0 Å towards the site, and then has 1 S at 2.10 Å and 1 Mg at 2.54 Å, while one other S atom moves 1.0 Å towards the site. At a charge of +2, one S atom nearby moves 2.5 Å, into the empty site, and then has 2 S at 2.09 Å. At a charge of +4, one S atom nearby moves 2.2 Å, into the empty site, and then has 2 S at 1.99 to 2.11 Å, while one other S atom moves 2.2 Å towards the site, and 4 atoms have between them formed 3 S–S bonds of 1.99 to 2.11 Å.", "The study in r²SCAN has these doubts, which the hybrid hasn't tested. With the Fermi level at the valence-band top, Mg on Hg's site and a distant vacancy of Mg together may cost less, so there this vacancy may turn into such a pair.", "Separate calculations, on this crystal or similar ones, suggest that, at a charge of +4, +3, +2 or 0, the vacancy may have a lower structure than this search found. So the values that this is estimated to change most aren't given, and others may be off by some tenths of an eV. The other values and notes are for the structures that were found, which may persist behind a barrier that wasn't calculated."], "on_the_method": {"known_error": "This sort of defect wasn't checked systematically, but donors' levels deeper than 0.1 eV were 0.3 eV from measured ones on average, and anion vacancies' 0.5 eV."}}, "run_times": {"this_property": ["Our DFT code, r²SCAN single point, 2 runs (8 atoms): 7 s (54 k-points) and 13 s (256 k-points) on 4 vCPUs (Intel Xeon).", "Our DFT code, r²SCAN single point with band energies, 2 runs (8 atoms, 108 k-points): 5 s (bands at 3 k-points) and 9 s (bands at 51 k-points) on 4 vCPUs.", "Our DFT code, HSE06 single point (8 atoms, 5×5×5 k-mesh): 22 s on 16 vCPUs (AMD EPYC).", "Our DFT code, r²SCAN single point with band energies (8 atoms, 5×5×5 k-mesh, bands at 4 k-points): 6 s on 4 vCPUs (AMD EPYC).", "Our DFT code, r²SCAN DFPT Γ-point phonons, permittivity and Born charges with their ground state (8 atoms, 108 k-points, 9×9×9 k-mesh for the density and further k-points of its own for the field's response): 50 s on 16 vCPUs (AMD EPYC).", "pydefect, finite-size charge corrections, 47 runs: 2 to 4 s each on 4 vCPUs, summing to 2.0 min.", "Its runs, timed or not, include those on the perfect crystal, and the semilocal search for the defect's structures."]}}